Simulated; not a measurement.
{"material": "P4/mcc TaTe₄(100) on I4/m Ti₄O₅(001)", "family": "joints between two conductors", "design": {"substrate": "Ti4O5", "film": "TaTe4", "fit": 1}, "method": "One abrupt interface between two stoichiometric slabs in vacuum, at 0 K, with the film strained to the substrate. Indices are on the axes of each space group's standard setting. Each crystal was relaxed beforehand in r²SCAN+rVV10 in VASP. The learned potential PET-MAD ranked its faces and endings, and with D3 chose the arrangement, and but for magnetic metals and some other magnets set the film's thinning and inner displacements and each slab's far face, which DFT holds as they are. r²SCAN+rVV10 in our DFT code (PAW, 480 eV, dipole correction) relaxed up to 6 Å on each side of the interface, and the same atoms of each slab alone, for up to three pairs of endings. The values are those of the pair with the highest work of separation less the cost of its two cuts, which is the potential's less what the bare slabs gain in DFT.", "check_against_measurements": {"summary": "The works were compared with published values for 30 pairs. The 6 pairs of solid elements, whose values rest on estimated surface energies, were 0.27 J/m² off (root mean square), but the 24 of a metal on a carbide, nitride or boride, mostly measured as liquid drops and then raised by 28% (the median by which the solid metals' calculated surface energies exceed their liquids' measured surface tensions), were 1.3 J/m² too high on average, and their differences hardly beat predicting none (1.15 against 1.26 J/m²). The work functions of 41 faces, nearly all of elements, were 0.31 eV off, and 0.11 eV too low on average. Works between other compounds, and the distance, are unchecked. About a fifth of the library was added after this comparison: most of its magnets, ordered alloys and semimetals, every crystal of over 24 atoms, and those with Pr, Nd or a noble gas.", "properties": {"work of separation": {"bar": "missed, with an error in a change of 1.18 J/m², against a bar of 0.45 and 1.44 for predicting no change", "least_change_taken_as_resolved": "1.45 J/m²"}, "contact potential": {"bar": "missed, with an error in a change of 0.41 eV, against a bar of 0.30 and 0.82 for predicting no change", "least_change_taken_as_resolved": "0.45 eV"}}}, "warnings": ["Nothing tests how far the two crystals would react in time, or whether this interface could be grown. Other faces, endings or oxygen contents can give very different values."], "substrate": {"formula": "Ti4O5", "space_group": "I4/m", "lattice_lengths_A": [6.59, 6.59, 4.143], "face": "(001)", "cells_in_the_ending": 1, "outer_planes_before_relaxing": "Ti₄O₅, Ti₄O₅ at 2.1 Å", "on_the_relaxed_bare_face": "each element's outermost atom lies at a depth of 0.0 Å for O and 0.3 Å for Ti", "bare_work_function_eV": 2.09}, "film": {"formula": "TaTe4", "space_group": "P4/mcc", "lattice_lengths_A": [6.552, 6.552, 6.866], "face": "(100)", "cells_in_the_ending": 1, "outer_planes_before_relaxing": "Te₂, Te₂ at 1.2 Å, Ta₂ at 2.1 Å", "on_the_relaxed_bare_face": "each element's outermost atom lies at a depth of 0.0 Å for Te and 2.3 Å for Ta", "note": "The lattice lengths are the unstrained crystal's, and the bare levels the strained film's.", "bare_work_function_eV": 4.86}, "fit": "1 cell of TaTe₄(100) on 1 of Ti₄O₅(001), with [001] along [100], in 43.4 Å² and 74 atoms; the film is strained by +0.6% and −4.0% in the plane and +0.2% along its normal", "values": {"work_of_separation_J_per_m2": 1.05, "shortest_distance_across_A": 2.77, "contact_potential_eV": 2.77}, "standard_errors": {}, "definitions": {"work_of_separation_J_per_m2": "The energy to part the interface into two relaxed slabs, with the film still strained.", "shortest_distance_across_A": "The shortest distance between an atom of the substrate and one of the film.", "contact_potential_eV": "The film's work function less the substrate's, on the bare faces that join."}, "search": ["the learned potential PET-MAD, with D3's dispersion, relaxed 32 placings, and has a work of separation of 1.12 J/m² for this one", "Ti₄O₅ ends, before relaxing and in one cell of its face, in Ti₄O₅, Ti₄O₅ at 2.1 Å", "TaTe₄ ends, before relaxing and in one cell of its face, in Te₂, Te₂ at 1.2 Å, Ta₂ at 2.1 Å"], "other_endings": [], "bonding": "shortest distance across 2.77 Å (Te–Ti, the film's atom first); contacts within 1.17 times their covalent radii and 0.7 Å of both atoms' shortest: Te–Ti 4.6 per nm² at 2.77 Å", "structure": {"cell_A": [[6.59, 0.0, 0.0], [0.0, 6.59, 0.0], [0.0, 0.0, 38.4]], "symbols": "Ti Ti Ti Ti O O O O O Ti Ti Ti Ti O O O O O Ti Ti Ti Ti O O O O O Ti Ti Ti Ti O O O O O Ti Ti Ti Ti O O O O O Ti Ti Ti Ti O O O O O Te Te Te Te Ta Ta Te Te Te Te Te Te Te Te Ta Ta Te Te Te Te", "substrate_atoms": 54, "positions_from_the_learned_potential_A": [[5.19, 4.01, 7.49], [1.37, 2.57, 7.49], [4.1, 1.27, 7.52], [2.46, 5.3, 7.52], [3.28, 3.29, 7.25], [0.59, 4.48, 7.25], [5.97, 2.1, 7.26], [4.5, 5.88, 7.25], [2.06, 0.71, 7.25], [1.89, 0.56, 9.33], [4.68, 6.03, 9.33], [0.77, 4.71, 9.33], [5.8, 1.86, 9.34], [6.58, 6.58, 9.42], [3.8, 1.36, 9.5], [2.76, 5.23, 9.51], [1.23, 2.61, 9.42], [5.34, 3.98, 9.42], [5.17, 3.95, 11.51], [1.41, 2.63, 11.51], [4.03, 1.43, 11.5], [2.55, 5.15, 11.52], [3.29, 3.29, 11.53], [0.58, 4.58, 11.46], [6.0, 2.01, 11.46], [4.53, 5.95, 11.47], [2.05, 0.64, 11.47], [1.86, 0.59, 13.52], [4.73, 6.0, 13.52], [0.79, 4.71, 13.53], [5.8, 1.87, 13.53], [0.0, 6.59, 13.51], [3.82, 1.31, 13.53], [2.77, 5.28, 13.53], [1.22, 2.61, 13.53], [5.37, 3.98, 13.53], [5.16, 3.89, 15.62], [1.42, 2.71, 15.62], [4.07, 1.42, 15.59], [2.52, 5.18, 15.59], [3.29, 3.3, 15.59], [0.52, 4.62, 15.58], [6.06, 1.97, 15.57], [4.52, 5.92, 15.58], [2.06, 0.68, 15.58], [1.9, 0.75, 17.62], [4.68, 5.85, 17.62], [0.81, 4.66, 17.53], [5.77, 1.96, 17.53], [6.58, 0.01, 17.58], [3.91, 1.22, 17.63], [2.68, 5.38, 17.63], [1.19, 2.66, 17.65], [5.39, 3.95, 17.66], [4.93, 0.62, 31.15], [1.63, 5.97, 31.15], [4.93, 4.47, 30.01], [1.63, 2.14, 30.01], [3.28, 0.0, 28.91], [6.58, 0.0, 28.91], [4.93, 2.19, 28.02], [1.63, 4.4, 28.02], [4.93, 5.56, 26.78], [1.63, 1.02, 26.78], [4.94, 0.96, 24.67], [1.64, 5.62, 24.67], [4.94, 4.38, 23.45], [1.63, 2.21, 23.45], [3.29, 0.0, 22.53], [6.58, 0.0, 22.51], [4.94, 2.17, 21.44], [1.63, 4.42, 21.44], [4.91, 5.82, 20.35], [1.66, 0.77, 20.35]], "relaxed_positions_A": [[5.19, 4.01, 7.49], [1.37, 2.57, 7.49], [4.1, 1.27, 7.52], [2.46, 5.3, 7.52], [3.28, 3.29, 7.25], [0.59, 4.48, 7.25], [5.97, 2.1, 7.26], [4.5, 5.88, 7.25], [2.06, 0.71, 7.25], [1.89, 0.56, 9.33], [4.68, 6.03, 9.33], [0.77, 4.71, 9.33], [5.8, 1.86, 9.34], [6.58, 6.58, 9.42], [3.8, 1.36, 9.5], [2.76, 5.23, 9.51], [1.23, 2.61, 9.42], [5.34, 3.98, 9.42], [5.17, 3.95, 11.51], [1.41, 2.63, 11.51], [4.03, 1.43, 11.5], [2.55, 5.15, 11.52], [3.29, 3.29, 11.53], [0.58, 4.58, 11.46], [6.0, 2.01, 11.46], [4.53, 5.95, 11.47], [2.05, 0.64, 11.47], [1.86, 0.7, 13.54], [4.73, 5.88, 13.53], [0.73, 4.71, 13.5], [5.86, 1.87, 13.51], [-0.0, 6.58, 13.56], [3.89, 1.24, 13.57], [2.7, 5.34, 13.58], [1.24, 2.67, 13.58], [5.35, 3.91, 13.58], [5.16, 3.98, 15.69], [1.43, 2.59, 15.68], [4.01, 1.41, 15.68], [2.59, 5.16, 15.7], [3.3, 3.29, 15.62], [0.59, 4.53, 15.6], [6.0, 2.03, 15.59], [4.54, 5.97, 15.6], [2.05, 0.6, 15.6], [1.9, 0.73, 17.68], [4.7, 5.83, 17.68], [0.79, 4.69, 17.6], [5.82, 1.89, 17.6], [6.59, -0.01, 17.61], [3.9, 1.21, 17.7], [2.7, 5.36, 17.71], [1.2, 2.68, 17.68], [5.4, 3.89, 17.69], [4.95, 0.62, 31.38], [1.65, 5.98, 31.38], [4.95, 4.48, 30.24], [1.65, 2.14, 30.24], [3.3, 0.01, 29.14], [6.6, 0.01, 29.14], [4.95, 2.2, 28.25], [1.65, 4.4, 28.25], [4.95, 5.57, 27.01], [1.65, 1.03, 27.01], [4.95, 0.92, 24.8], [1.65, 5.67, 24.8], [4.95, 4.41, 23.58], [1.65, 2.18, 23.58], [3.3, 0.0, 22.62], [6.59, 0.0, 22.62], [4.95, 2.17, 21.62], [1.64, 4.42, 21.62], [4.93, 5.78, 20.44], [1.66, 0.81, 20.44]], "largest_force_eV_per_A": 0.073}, "run_times": ["structure search with the learned potential PET-MAD and D3 (74 atoms): 268 s on 16 vCPUs (Intel Xeon).", "r²SCAN+rVV10 relaxation of a slab in our DFT code, 3 runs (20 to 74 atoms): 46 to 2,894 s each on 16 vCPUs (AMD EPYC, Intel Xeon).", "r²SCAN+rVV10 single point of a slab in our DFT code, 3 runs (20 to 74 atoms): 29 to 136 s each on 16 vCPUs (AMD EPYC)."]}